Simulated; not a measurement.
{"formula": "Ba2Au6SiBi", "space_group": "R-3m", "property": "electric field gradients and quadrupole couplings", "method": {"name": "r²SCAN", "program": "dft", "known_error": "These runs use's own PAW data, which differ from the ground state's."}, "notes": ["Spin–orbit coupling is left out, which can move the gradients at and beside Au and Bi. In our tests it moved some heavy elements' by next to nothing, and Bi's in Bi₂Se₃ by over half."], "structure": {"cell": {"a": 6.685, "c": 39.557}, "sites": [["Ba", "6c", 0, 0, 0.1119], ["Ba", "6c", 0, 0, 0.2777], ["Au", "18h", 0.1374, 0.8626, 0.1918], ["Au", "18h", 0.1412, 0.8588, 0.642], ["Si", "3a", 0, 0, 0], ["Si", "3b", 0, 0, 0.5], ["Bi", "6c", 0, 0, 0.4215]], "relaxed_in": "r²SCAN", "starting_structure": "a calculated one from the Alexandria database"}, "values": {"sites": {"Ba1": {"Vzz_1e21_V_per_m2": null}, "Ba2": {"Vzz_1e21_V_per_m2": -4.93, "asymmetry": 0.0, "isotope": "137Ba", "quadrupole_coupling_size_MHz": 28.2, "highest_NQR_line_MHz": 14.1}, "Au1": {"Vzz_1e21_V_per_m2": -22.7, "asymmetry": 0.26, "isotope": "197Au", "quadrupole_coupling_size_MHz": 300, "highest_NQR_line_MHz": 152}, "Au2": {"Vzz_1e21_V_per_m2": -22.9, "asymmetry": 0.1, "isotope": "197Au", "quadrupole_coupling_size_MHz": 303, "highest_NQR_line_MHz": 152}, "Si1": {"Vzz_1e21_V_per_m2": 1.86, "asymmetry": 0.0}, "Si2": {"Vzz_1e21_V_per_m2": 2.66, "asymmetry": 0.0}, "Bi": {"Vzz_1e21_V_per_m2": 68.8, "asymmetry": 0.0, "Vzz_axis": "along c (towards a neighbouring Si)", "isotope": "209Bi", "quadrupole_coupling_size_MHz": 702, "highest_NQR_line_MHz": 117}}}, "ground_state": {"method": "r²SCAN", "program": "dft", "energy_above_hull_meV_per_atom": 43, "magnetic_order": "none"}, "notes_on_the_results": {"notes": ["The gradients are for atoms at rest. Vzz is the tensor's principal value of largest size. A coupling is the size of eQVzz/h, for the isotope's tabulated quadrupole moment Q (Stone, IAEA, INDC(NDS)-0833, 2021, and for Bi arXiv:2503.19488). A site's number counts its element's sites in the structure's order.", "In 10²¹ V/m², Vzz comes out as +0.48 (asymmetry 0.00) at Ba1. That isn't given as a value, since it changes much with the k-points.", "By Löwdin's projections in the DFT code, Bi's p orbital along the axis of Vzz holds 0.97 electrons, and the two across it 1.29 each on average. These counts move charge from anions to cations, so they compare only between sites with like neighbours, and to about 0.03 electron. In our tests such counts followed large changes of a gradient, but not always those of about 10%.", "The gradient at Au1 and Au2 is less sure than the known error says. Those of linear gold(I) were 11 to 38% too small, and those of square-planar gold(III) up to 1.9 mm/s off, most of all where the measured one is near zero.", "At Ba2, Au1, Au2, Si1 and Si2, a coarser mesh of k-points may change the gradient by up to a quarter, or by 0.04 × 10²¹ V/m² where it is small."]}, "run_times": {"this_property": ["r²SCAN single point with electric field gradients (20 atoms, 400 k-points): 4.6 min on 4 vCPUs (Intel Xeon).", "r²SCAN single point with electric field gradients on a coarser k-mesh as a check (20 atoms, 242 k-points): 91 s on 4 vCPUs (Intel Xeon).", "r²SCAN single point (20 atoms, 242 k-points): 61 s on 16 vCPUs (Intel Xeon).", "Together these used 41 vCPU-minutes."]}}